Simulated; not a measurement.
{"formula": "TlSb(AsO4)2", "space_group": "P-3", "property": "effective masses", "method": {"name": "r²SCAN without spin–orbit coupling or phonons, as the bare bands' conductivity masses, averaged over each edge's carriers at 300 K", "program": "The DFT code and BoltzTraP2 26.3.1", "known_error": "We have no test on bands as narrow as its holes', whose masses depend strongly on the functional, and whose real carriers often hop as small polarons, while in our tests the electrons' masses of 12 semiconductors were 8% off HSE06's."}, "notes": ["A carrier's mass is the harmonic mean over directions.", "The distance to the next band is the least at one k-point, among the states within 0.1 eV of the edge.", "Coordinates of k are in the reciprocal axes of the conventional cell.", "The remaining notes are on the crystal's structure and ground state.", "The gap in r²SCAN is typically 20 to 30% too narrow, by our tests."], "values": {"electron_mass_mₑ": 0.87, "electron_masses_by_direction_mₑ": {"in the ab plane": 0.66, "along c": 2.3}, "electron_density_of_states_mass_mₑ": 0.9, "effective_density_of_conduction_states_at_300_K_per_cm3": 2.2e+19, "conduction_bottom_at": "A", "distance_to_the_next_conduction_band_eV": 1.88, "hole_mass_mₑ": 4.1, "hole_masses_by_direction_mₑ": {"in the ab plane": 4.0, "along c": 4.3}, "hole_density_of_states_mass_mₑ": 7.7, "effective_density_of_valence_states_at_300_K_per_cm3": 5.4e+20, "valence_top_at": "near k = (0.67, −0.33, 0.2)", "distance_to_the_next_valence_band_eV": 0.75}, "structure": {"cell": {"a": 4.949, "c": 8.896}, "sites": [["Tl", "1a", 0, 0, 0], ["Sb", "1b", 0, 0, 0.5], ["As", "2d", "1/3", "2/3", 0.297], ["O", "2d", "1/3", "2/3", 0.1137], ["O", "6g", 0.0261, 0.3319, 0.3679]], "relaxed_in": "r²SCAN", "starting_structure": "a calculated one, made by putting other elements into a structure from the Materials Project or the Crystallography Open Database and relaxing it with the learned potential PET-OMat"}, "ground_state": {"method": "r²SCAN", "program": "dft", "energy_above_hull_meV_per_atom": 0, "magnetic_order": "none"}, "run_times": {"this_property": ["r²SCAN single point with band energies, 3 runs (12 atoms, 75 k-points): from 6 s (bands at 1 k-point) to 19 s (bands at 68 k-points) on 4 vCPUs, summing to 37 s.", "r²SCAN single point with band energies, 3 runs (12 atoms, 75 k-points): from 8 s to 9 s (both of those: bands at 320 k-points) on 16 vCPUs (AMD EPYC), summing to 26 s.", "BoltzTraP2, band interpolation and Boltzmann transport (12 atoms, 2 bands, 386 irreducible k-points): 5 s on 4 vCPUs (Intel Xeon).", "Together these used 9.7 vCPU-minutes."]}}